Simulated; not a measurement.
{"formula": "PbAc2Si2S8", "space_group": "Cc", "property": "electric field gradients and quadrupole couplings", "method": {"name": "r²SCAN+rVV10", "program": "dft", "known_error": "In our tests on 74 crystals, 83 quadrupole couplings of various elements lay typically 10% from the measured ones, and within 25% four times in five, though small ones can be far off."}, "notes": ["The gradients are for atoms at rest. Vzz is the tensor's principal value of largest size. A coupling is the size of eQVzz/h, for the isotope's tabulated quadrupole moment Q (Stone, IAEA, INDC(NDS)-0833, 2021). A site's number counts its element's sites in the structure's order.", "Spin–orbit coupling is left out, which can move the gradients at and beside Pb. In our tests it moved some heavy elements' by next to nothing, and Bi's in Bi₂Se₃ by over half.", "The remaining notes are on the crystal's structure and ground state.", "The gap in r²SCAN+rVV10 is typically 20 to 30% too narrow, by our tests.", "With spin–orbit coupling a gap in r²SCAN+rVV10 is usually too narrow, so it needn't be nearer the real one than the gap without."], "caution": "Some of these results are doubtful; see the notes after them.", "structure": {"cell": {"a": 15.874, "b": 9.229, "c": 10.519, "beta": 119.1}, "sites": [["Pb", "4a", 0, 0.0856, 0], ["Ac", "4a", 0.1612, 0.4344, 0.495], ["Ac", "4a", 0.3176, 0.0948, 0.9964], ["Si", "4a", 0.0688, 0.2571, 0.7292], ["Si", "4a", 0.2493, 0.242, 0.2654], ["S", "4a", 0.0846, 0.0476, 0.8188], ["S", "4a", 0.1077, 0.3266, 0.1803], ["S", "4a", 0.2103, 0.3449, 0.8043], ["S", "4a", 0.2414, 0.0244, 0.1942], ["S", "4a", 0.3216, 0.2434, 0.498], ["S", "4a", 0.3257, 0.3717, 0.1882], ["S", "4a", 0.4919, 0.1048, 0.2976], ["S", "4a", 0.4954, 0.2466, 0.9964]], "relaxed_in": "r²SCAN+rVV10", "starting_structure": "a guess, made by putting other elements into another crystal's structure, and relaxing or resizing it with learned potentials"}, "values": {"sites": {"Pb": {"Vzz_1e21_V_per_m2": 19.6, "asymmetry": 0.79}, "Ac1": {"Vzz_1e21_V_per_m2": 17.0, "asymmetry": 0.97}, "Ac2": {"Vzz_1e21_V_per_m2": -20.1, "asymmetry": 0.96}, "Si1": {"Vzz_1e21_V_per_m2": -0.85, "asymmetry": 0.94}, "Si2": {"Vzz_1e21_V_per_m2": 0.33, "asymmetry": 0.35}, "S1": {"Vzz_1e21_V_per_m2": 8.37, "asymmetry": 0.5, "Vzz_axis": "towards a neighbouring Si", "isotope": "33S", "quadrupole_coupling_size_MHz": 14.0, "highest_NQR_line_MHz": 7.31}, "S2": {"Vzz_1e21_V_per_m2": 8.35, "asymmetry": 0.4, "Vzz_axis": "towards a neighbouring Si", "isotope": "33S", "quadrupole_coupling_size_MHz": 14.0, "highest_NQR_line_MHz": 7.18}, "S3": {"Vzz_1e21_V_per_m2": 9.26, "asymmetry": 0.27, "Vzz_axis": "towards a neighbouring Si", "isotope": "33S", "quadrupole_coupling_size_MHz": 15.5, "highest_NQR_line_MHz": 7.86}, "S4": {"Vzz_1e21_V_per_m2": 9.92, "asymmetry": 0.13, "Vzz_axis": "towards a neighbouring Si", "isotope": "33S", "quadrupole_coupling_size_MHz": 16.6, "highest_NQR_line_MHz": 8.35}, "S5": {"Vzz_1e21_V_per_m2": 8.47, "asymmetry": 0.11, "Vzz_axis": "towards a neighbouring Si", "isotope": "33S", "quadrupole_coupling_size_MHz": 14.2, "highest_NQR_line_MHz": 7.12}, "S6": {"Vzz_1e21_V_per_m2": 9.17, "asymmetry": 0.43, "Vzz_axis": "towards a neighbouring Si", "isotope": "33S", "quadrupole_coupling_size_MHz": 15.4, "highest_NQR_line_MHz": 7.92}, "S7": {"Vzz_1e21_V_per_m2": 10.3, "asymmetry": 0.21, "Vzz_axis": "towards a neighbouring Si", "isotope": "33S", "quadrupole_coupling_size_MHz": 17.3, "highest_NQR_line_MHz": 8.69}, "S8": {"Vzz_1e21_V_per_m2": 8.28, "asymmetry": 0.2, "Vzz_axis": "towards a neighbouring Si", "isotope": "33S", "quadrupole_coupling_size_MHz": 13.9, "highest_NQR_line_MHz": 7.0}}}, "ground_state": {"method": "r²SCAN+rVV10", "program": "dft", "energy_above_hull_meV_per_atom": 0, "magnetic_order": "none"}, "notes_on_the_results": {"notes": ["By Löwdin's projections, S3's p orbital along the axis of Vzz holds 1.38 electrons, and the two across it 1.63 each on average; S4's p orbital along the axis of Vzz holds 1.37 electrons, and the two across it 1.64 each on average; S7's p orbital along the axis of Vzz holds 1.36 electrons, and the two across it 1.64 each on average. These counts move charge from anions to cations, so they compare only between sites with like neighbours, and to about 0.03 electron. In our tests such counts followed large changes of a gradient, but not always those of about 10%.", "We haven't compared a gradient at Pb, Ac1 and Ac2 with measurement, so the known error doesn't cover it.", "Where the asymmetry is near 1, Vzz's sign and axis say little."]}, "run_times": {"this_property": ["r²SCAN+rVV10 single point with electric field gradients (26 atoms, 60 k-points): 54 s on 16 vCPUs (AMD EPYC).", "r²SCAN+rVV10 single point (26 atoms, 60 k-points): 93 s on 16 vCPUs (Intel Xeon).", "Together these used 39 vCPU-minutes."]}}